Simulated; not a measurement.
{"formula": "ZnGeAs2", "space_group": "I-42d", "property": "infrared spectrum", "method": {"name": "r²SCAN, from the harmonic vibrations at Γ and the Born charges", "program": "dft", "known_error": "In our tests of r²SCAN on 200 measured infrared and Raman lines of 41 crystals, half of the frequencies were within 1.6% and nine in ten within 7%, soft ones worst, but no intensity was compared with a measurement."}, "notes": ["By symmetry, the optical modes are A1 + 3B1, seen in Raman spectra alone; 3B2 + 6E, seen in both Raman and infrared spectra; and 2A2, seen in neither.", "The lines are at their harmonic, transverse frequencies. Stability away from Γ wasn't calculated. Only some are described one by one, mostly the strongest. Intensities are areas, averaged over directions and for a mole of the formula as it's written. A relative one has the largest as 100. Brackets give the direction of the field that is absorbed. Only the main shares of the kinetic energy are given. A line with no motion named may still stretch bonds."], "caution": "The crystal's structure or ground state is in some doubt; see the notes after the results.", "values": {"infrared_active_lines": 9, "strongest_line_cm-1": 272, "its_intensity_km_per_mol": 277, "total_intensity_km_per_mol": 537, "highest_polar_longitudinal_frequency_cm-1": 283, "lines": [{"frequency_cm-1": 75, "symmetry": "E (⊥ c)", "relative_intensity": 0, "raman_active": true, "kinetic_energy": "Zn 44%, As 43%"}, {"frequency_cm-1": 186, "symmetry": "E (⊥ c)", "relative_intensity": 11, "raman_active": true, "kinetic_energy": "Zn 67%, Ge 25%", "motion": "stretches Zn–As"}, {"frequency_cm-1": 232, "symmetry": "E (⊥ c)", "relative_intensity": 19, "raman_active": true, "kinetic_energy": "As 57%, Zn 42%", "motion": "stretches Zn–As"}, {"frequency_cm-1": 244, "symmetry": "B2 (∥ c)", "relative_intensity": 31, "raman_active": true, "kinetic_energy": "As 62%, Zn 37%", "motion": "stretches Zn–As"}, {"frequency_cm-1": 268, "symmetry": "B2 (∥ c)", "relative_intensity": 33, "raman_active": true, "kinetic_energy": "As 53%, Ge 46%", "motion": "stretches Ge–As"}, {"frequency_cm-1": 272, "symmetry": "E (⊥ c)", "relative_intensity": 100, "raman_active": true, "kinetic_energy": "Ge 52%, As 44%", "motion": "stretches Ge–As"}], "all_absorbing_lines_cm-1": [75, 98, 110, 186, 232, 244, 257, 268, 272], "their_relative_intensities": [0, 0, 0, 11, 19, 31, 1, 33, 100]}, "structure": {"cell": {"a": 5.672, "c": 11.203}, "sites": [["Zn", "4a", 0, 0, 0], ["Ge", "4b", 0, 0, 0.5], ["As", "8d", 0.2509, 0.25, 0.125]], "relaxed_in": "r²SCAN", "starting_structure": "a measured one from the Crystallography Open Database"}, "ground_state": {"method": "r²SCAN", "program": "dft", "energy_above_hull_meV_per_atom": 0, "magnetic_order": "none"}, "notes_on_the_results": {"notes": ["The Born charges, as means over directions and each element's atoms, are 1.76 for Zn, 1.85 for Ge and −1.81 for As.", "The remaining notes are on the crystal's structure and ground state.", "Only estimates put some other structures of this formula higher, so one may still be lower. They rest partly on a stored DFT result in the DFT code's r²SCAN+rVV10, shifted by a fit to the scale of the DFT code's r²SCAN, and partly on a structure that a learned potential relaxed, and DFT didn't.", "At its size, the gap in r²SCAN is typically 20 to 40% too narrow, by our tests, and can be under half the real one."]}, "run_times": {"this_property": ["r²SCAN DFPT Γ-point phonons, permittivity and Born charges with their ground state (8 atoms, 200 k-points, 4,320-point k-mesh for the field's response in a reduced basis): 29 min on 32 vCPUs (Intel Xeon)."]}}